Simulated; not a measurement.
{"step": "CH3CH2OH* → CH3CH2O* + H*", "covered_by": "F*, 10 in the cell, or 9.9 a nm²", "face": "Rh(111)", "about": "Part of a network of reactions for the thermal atomic layer deposition of Rh on itself. The slab was cut from the crystal at rev-vdW-DF2's lattice (a = 3.811 Å), and is 6.6 Å thick, with its lowest 50% of atoms held. In rev-vdW-DF2's tests of this slab with Cl, CO and an adatom, a finer k-mesh than the energies' moved an energy of adsorption by up to 0.01 eV (0.6%), a wider cell (where the site was the same) by 0.04 eV (2.1%), and more held layers by 0.06 eV (3.0%), where the percentages are of those energies' mean size. The clean slab has no moment in rev-vdW-DF2, but r²SCAN+rVV10 has a magnetic state that is 3 meV an atom lower, which isn't used.", "method": "Plane-wave PAW DFT in our DFT code. rev-vdW-DF2 made the structures and vibrations, from starts that learned potentials proposed, and r²SCAN+rVV10, optB88-vdW and RPBE are single points on those structures. optB88-vdW is close kin to rev-vdW-DF2, so their agreement shows little. RPBE has no dispersion, so it binds large fragments too weakly, to the slab and to each other. A star marks what is adsorbed. Energies are electronic, with no zero-point energy unless they say so. PET-MAD ran with D3 dispersion. The slab is Rh64, with its lowest 32 atoms held, in a cell of 1.01 nm² by 25 Å, with a dipole correction. Its k-mesh is 2×2 shifted for structures and 3×3 shifted for energies, which are extrapolated from a Gaussian smearing of 0.2 eV. Each energy had a search for lower electronic states. rev-vdW-DF2's also tested for a magnet, and the other methods have spin only where it found one. In a bond or a structure the slab's atoms are marked (s) and the layer's (l), and z is from the slab's highest atom under the layer alone. Atoms count as bonded within 1.22 times the sum of their covalent radii plus 0.1 Å, and hollows of different stacking aren't told apart. Wavenumbers are with the slab held still, so by the reduced mass the stretch of a bond to one of its atoms is too low, by up to about half where that atom is much the lighter. The layer is held still too, so the stretch of a heavy atom's bond to one of its light atoms can be several times too low. The layer's copies are spectators, and whatever the equation names is added to them. Every structure has that same count, which stay whole on the slab but are arranged anew, and its energy is taken against the layer alone, as its own search arranged it, which needn't be the lowest way. What is added can squeeze the spectators into the rest of a small cell, which can cost more than on a wide face at this coverage. Only a metal atom that is added, bare or in a complex, may bond to spectators, and not if one of its ligands is their like. Any other bond to one counts as another species, and so as another step. Whether such a layer would form, or last at a process's temperature, isn't tested here. Each reactant and product is at its lowest found, in a cell of its own with the whole layer.", "the_layer_alone_in_rev-vdW-DF2": {"copies_by_their_bonds": {"F to 2 Rh": 4, "F to 1 Rh": 3, "F to 3 Rh": 3}}, "search": "The learned potential PET-MAD began 18 scans and 40 guesses with the bonds half made, tried tops in 64 further arrangements of the spectators, and refined the lowest. DFT tried 3 of its lowest paths, and a lower one may exist. Moves between sites, of the spectators too, are taken to be faster than the step.", "known_errors": ["Against 15 barriers of small molecules on Ru, Rh, Ir and NiAl, derived from measurements (three are those of functionals that match molecular beams, one of them RPBE), the mean absolute error was 0.41 eV (46% of the mean size) in rev-vdW-DF2, 0.50 (55%) in r²SCAN+rVV10, 0.35 (39%) in optB88-vdW and 0.16 (18%) in RPBE. On average rev-vdW-DF2 put the 7 from the gas 0.56 eV (77%) too low, the 5 splittings on the surface 0.29 eV (31%) too low and the 3 recombinations 0.28 eV (22%) too high. In rev-vdW-DF2, 29 differences between them of over 0.2 eV (0.87 on average) were 58% off, and 86% had the right sign. So rev-vdW-DF2 missed our pass mark (0.2 eV and 25%, with differences under 50% off and 85% right in sign). RPBE met it. Trends between faces are barely tested. No measured case had a halogen, a precursor or a large ligand, or was on Mo or a silicide.", "That check is of clean faces. Among spectators only two values were checked, water's binding among O on Ru and CO's barrier to burning among O on Rh (with 0.44 of a layer, against the measured 0.5), and the mean absolute error was 0.18 eV (20% of the mean size) in rev-vdW-DF2, 0.33 (37%) in r²SCAN+rVV10, 0.18 (21%) in optB88-vdW and 0.27 (30%) in RPBE. These are too few for a pass.", "A lower arrangement may exist. A fragment that is no step's reactant has seldom had such a start.", "Of 161 random states and tops on covered faces, a search twice as long from another seed found one lower by over 0.1 eV for 29 (18%), by 1.12 eV at most, and only a higher one for 25. It found one for 1 of the 2 that had none.", "In 14 random cases with no spin in the narrower cells, VASP's r²SCAN+rVV10 gave the saddles' heights over their two ends within 0.008 eV of this program's on average (1.0% of their mean size), and 0.04 eV at worst."], "outcome": "The top is a saddle that was converged on DFT's forces, with a negative curvature along its mode. DFT relaxations from its two sides gave the structures before and after it. Those could stop at 0.05 eV/Å, so either may be a shelf and no true minimum.", "top_above_the_reactants_eV": {"covered": {"rev-vdW-DF2": 2.09, "r²SCAN+rVV10": 2.12, "optB88-vdW": 2.13, "RPBE": 2.23, "range": "0.14 eV, 7% of their mean size (0.04 eV without RPBE)"}, "clean": {"rev-vdW-DF2": 0.8, "r²SCAN+rVV10": 0.84, "optB88-vdW": 0.85, "RPBE": 0.95}}, "top_above_the_free_molecule_eV": {"clean": {"rev-vdW-DF2": 0.05, "r²SCAN+rVV10": -0.1, "optB88-vdW": 0.04, "RPBE": 1.0}}, "top_above_the_products_eV": {"covered": {"r²SCAN+rVV10": 1.36, "optB88-vdW": 1.3, "RPBE": 1.13}, "clean": {"rev-vdW-DF2": 1.04, "r²SCAN+rVV10": 1.19, "optB88-vdW": 1.04, "RPBE": 0.97}}, "reaction_energy_eV": {"covered": {"rev-vdW-DF2": 0.8, "r²SCAN+rVV10": 0.76, "optB88-vdW": 0.83, "RPBE": 1.1, "range": "0.34 eV, 39% of their mean size (0.07 eV without RPBE)", "signs": "agree"}, "clean": {"rev-vdW-DF2": -0.24, "r²SCAN+rVV10": -0.34, "optB88-vdW": -0.19, "RPBE": -0.02}}, "rates": {"about": "By transition-state theory, at kT/h over the highest in free energy of the top and the two sides, with no tunnelling, diffusion or count of equivalent paths. Where two fragments meet, a constant is per site, and is to be multiplied by both coverages. The adsorbate's atoms vibrate harmonically on a rigid slab, with imaginary modes and those under 50 cm⁻¹ raised to that, which understates the entropy of what is loosely bound. They leave out the layer's own vibrations and the entropy of its arrangements.", "°C": [200, 300, 400], "forward": {"rev-vdW-DF2_zero_point_change_to_the_top_eV": -0.23, "rev-vdW-DF2_prefactor_over_the_top_at_300_°C_per_s": "1.5e+13", "log10_rate_constant_per_s": {"rev-vdW-DF2": [-6.7, -3.2, -0.6], "r²SCAN+rVV10": [-7.0, -3.4, -0.9], "optB88-vdW": [-7.2, -3.5, -1.0], "RPBE": [-8.2, -4.4, -1.7], "range": [1.5, 1.2, 1.1], "range_without_RPBE": [0.5, 0.3, 0.4]}}, "backward": {"rev-vdW-DF2_zero_point_change_to_the_top_eV": -0.08, "rev-vdW-DF2_prefactor_over_the_top_at_300_°C_per_s": "4.7e+13", "log10_rate_constant_per_s": {"rev-vdW-DF2": [0.7, 3.0, 4.7], "r²SCAN+rVV10": [-0.1, 2.4, 4.1], "optB88-vdW": [0.6, 3.0, 4.6], "RPBE": [2.4, 4.4, 5.9], "range": [2.5, 2.0, 1.8], "range_without_RPBE": [0.8, 0.6, 0.6]}}}, "in_rev-vdW-DF2": {"apart": {"CH3CH2OH*": "O to 1 Rh", "CH3CH2O*": "O to 3 Rh", "H*": "H to 3 Rh"}, "along_the_path": {"before": {"eV_against_the_top_on_the_structures_mesh": -1.74, "parting_O8–H9_Å": 1.02, "bonded": "O to 1 Rh"}, "top": {"eV_against_the_top_on_the_structures_mesh": 0.0, "parting_O8–H9_Å": 1.64, "bonded": "O to 1 Rh; H to 2 Rh"}, "after": {"eV_against_the_top_on_the_structures_mesh": -0.15, "parting_O8–H9_Å": 2.51, "bonded": "O to 1 Rh; H to 2 Rh"}}, "at_the_top": {"bonds_to_the_slab_Å": {"O8–Rh(s)": [1.97], "H9–Rh(s)": [1.79, 1.82]}, "own_bonds_Å": {"C1–H2": 1.1, "C1–H3": 1.1, "C1–H4": 1.1, "C1–C5": 1.52, "C5–H6": 1.1, "C5–H7": 1.1, "C5–O8": 1.44}, "bader_charge_e": -0.04, "bader_charges_e": {"C1": 0.03, "H2": 0.03, "H3": 0.03, "H4": 0.03, "C5": 0.43, "H6": 0.07, "H7": 0.06, "O8": -0.82, "H9": 0.1}, "work_function_eV": {"the_layer_alone": 7.8, "with_it": 6.96}, "wavenumbers_cm-1": "631i 16 75 109 174 204 252 260 544 656 782 840 951 1012 1049 1084 1230 1306 1348 1403 1419 1446 2925 2952 2968 3023 3040", "to_the_nearest_spectators_Å": ["H7–F(l) 2.26", "H6–F(l) 2.37", "H9–F(l) 2.73"], "structure_Å": "C1 0.00 0.00 4.20; H2 0.99 0.39 4.47; H3 0.08 -1.08 4.01; H4 -0.69 0.16 5.05; C5 -0.55 0.72 2.99; H6 -0.65 1.81 3.15; H7 -1.54 0.32 2.70; O8 0.39 0.54 1.92; H9 0.29 -0.90 1.14; Rh(s) 0.28 1.07 0.02; Rh(s) 1.65 -1.23 -0.03; Rh(s) -1.04 -1.25 -0.01; F(l) -3.49 0.24 1.56; F(l) 0.32 3.37 1.66; F(l) -2.07 -2.20 1.59"}}, "run_times": ["a search for a fragment's layers with the learned potential PET-MAD (88 atoms): 1,709 s on 16 vCPUs (AMD EPYC).", "anneals by molecular dynamics, and relaxations with a learned potential, and not DFT (74 atoms): 104 s on one shared H100.", "relaxations with a learned potential, and not DFT (74 atoms): 1 s on one shared H100.", "rev-vdW-DF2 relaxation of a slab in our DFT code, 4 runs (74 atoms): 43 to 80 s each on 16 vCPUs (AMD EPYC).", "rev-vdW-DF2 single point on a slab in our DFT code, with a search for lower electronic states, 4 runs (74 to 83 atoms): 21 to 696 s each on 16 vCPUs (AMD EPYC, Intel Xeon).", "a search for a fragment's poses with the learned potential PET-MAD (73 atoms): 533 s on 16 vCPUs (AMD EPYC).", "a search for a step's saddles with the learned potential PET-MAD, 2 runs (73 to 83 atoms): 590 to 1,564 s each on 16 vCPUs (AMD EPYC, Intel Xeon).", "a search for a fragment's poses among spectators with the learned potential PET-MAD (83 atoms): 293 s on 16 vCPUs (AMD EPYC).", "rev-vdW-DF2 search for a saddle and its ends in our DFT code, with the learned potential PET-MAD choosing the steps (83 atoms): 1,612 s on 16 vCPUs (Intel Xeon).", "r²SCAN+rVV10 single point on a slab in our DFT code, with a search for lower electronic states, 2 runs (74 to 83 atoms): 402 to 517 s each on 16 vCPUs (Intel Xeon).", "optB88-vdW single point on a slab in our DFT code, with a search for lower electronic states, 2 runs (74 to 83 atoms): 100 to 104 s each on 16 vCPUs (Intel Xeon).", "RPBE single point on a slab in our DFT code, with a search for lower electronic states, 2 runs (74 to 83 atoms): 83 to 103 s each on 16 vCPUs (Intel Xeon).", "rev-vdW-DF2 force constants of an adsorbate by finite differences in our DFT code, 2 runs (83 atoms): 453 to 566 s each on 16 vCPUs (AMD EPYC, Intel Xeon)."]}